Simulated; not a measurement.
{"formula": "NaLi3SiO4", "space_group": "I4_1/a", "property": "refractive index and optical absorption", "method": {"name": "r²SCAN by independent particles, moved to HSE06's gap, without excitons, local fields, phonons or spin–orbit coupling", "program": "dft", "known_error": "In our tests on 54 crystals with direct gaps over 1.2 eV, it missed the refractive index measured below the gap by 3% on average, while Abbe numbers were about a quarter too high, and absorption near the edge was often only half the measured."}, "notes": ["The onsets share the error of HSE06's gap. In our tests on 19 crystals other than halides to which it gave over 6 eV, HSE06 missed the measured gap, mostly an edge of absorption, by 0.65 eV on average, and was usually too narrow.", "The remaining notes are on the crystal's structure and ground state.", "The gap in r²SCAN is typically 20 to 30% too narrow, by our tests."], "structure": {"origin_choice": 2, "cell": {"a": 10.731, "c": 12.571}, "sites": [["Na", "16f", 0.2214, 0.0136, 0.4046], ["Li", "16f", 0.0003, 0.385, 0.3212], ["Li", "16f", 0.0201, 0.092, 0.056], ["Li", "16f", 0.03, 0.0895, 0.5632], ["Si", "16f", 0.0383, 0.0691, 0.8054], ["O", "16f", 0.0397, 0.3982, 0.9138], ["O", "16f", 0.0519, 0.4234, 0.7009], ["O", "16f", 0.0829, 0.4235, 0.1834], ["O", "16f", 0.0951, 0.4138, 0.453]], "relaxed_in": "r²SCAN", "starting_structure": "a measured one from the Crystallography Open Database"}, "values": {"refractive_index_at_long_wavelengths": 1.56, "electronic_permittivity": 2.44, "refractive_index_at_589_nm": 1.58, "refractive_index_at_589_nm_by_polarisation": {"across c": 1.58, "along c": 1.57}, "birefringence_at_long_wavelengths": 0.008, "birefringence_at_589_nm": 0.008, "abbe_number": 66, "onset_of_direct_absorption_at_1_per_μm_eV": 7.18, "onset_above_band_gap_eV": 0.71, "onset_of_direct_absorption_at_10_per_μm_eV": 7.58, "direct_absorption_at_589_nm_per_μm": 0, "efficiency_of_an_ideal_solar_cell_0.5_μm_thick_by_direct_absorption_percent": 0.0}, "ground_state": {"method": "r²SCAN", "program": "dft", "energy_above_hull_meV_per_atom": 0, "magnetic_order": "none"}, "notes_on_the_results": {"notes": ["Every transition is moved up by 1.04 eV, which makes the least direct gap 6.51 eV, as in HSE06. The band gap in HSE06 is 6.47 eV, and without phonons nothing is absorbed between the two.", "The transition across r²SCAN's least direct gap, at Γ, is forbidden or nearly so: its Kane energy 2|p|²/m is under 0.01 eV. The first transition at that point whose mean Kane energy is 1 eV or more lies 0.75 eV higher.", "Direct absorption that is under 1 per μm, but can still matter in a thick piece, begins at the least direct gap of 6.51 eV.", "Some polarisation reaches 1 per μm at 7.15 eV, and at 7.24 eV all of them do, a spread of 0.08 eV. By axis, it is first reached at 7.15 eV across c and 7.24 eV along c.", "Up to 14 eV, the mean ε₂, smoothed by 0.1 eV, has peaks of 2.7 at 11.1 eV and 2.5 at 13.0 eV."]}, "run_times": {"this_property": ["HSE06 single point with band energies (72 atoms, 2×2×2 k-mesh, bands at 3 k-points): 36 s on 16 vCPUs (AMD EPYC).", "r²SCAN single point with independent-particle optics (72 atoms, 3×3×3 k-mesh, 359 bands, k·p interpolation between the k-points): 50 s on 16 vCPUs (AMD EPYC).", "r²SCAN single point with independent-particle optics (72 atoms, 3×3×3 k-mesh, 1 k-point for the optics, 117 empty bands): 26 s on 16 vCPUs (AMD EPYC).", "Together these used 30 vCPU-minutes."]}}